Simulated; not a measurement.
{"formula": "MgCd4S5", "space_group": "I-4", "property": "point defect", "of": {"defect": "S on Cd's site"}, "method": {"name": "HSE06 supercell at one k-point, with the atoms held where r²SCAN+rVV10 left them after a search in PBEsol, and corrected for its size", "program": "VASP 6.6.1, with our DFT code for the band gap and the permittivities, and pydefect 0.10.1 for the correction"}, "notes": ["Charges from +4 to −2 were calculated, in a supercell of 50 atoms whose images lie 10.9 Å apart. There, at one mean-value k-point, away from Γ, VASP relaxed 21 defect structures with PBEsol, and then, with r²SCAN+rVV10, the best at each charge that the defect held. A relaxation stops, often at its first step in the second functional, once it is predicted to gain under 4 meV more in the first or 8 meV in the second, and that gain is counted. One that runs out of steps may have up to 50 meV left. The size correction (after Kumagai and Oba) uses a static permittivity of 8.2.", "VASP then ran HSE06 on six of the defect's structures and on the perfect cell, with the atoms held. Those are the states that were stable in r²SCAN or might become so, and the hybrid hasn't tested any other charge. The valence-band top is the perfect cell's highest level, moved by r²SCAN's step from its k-point to the true top, and the gap of 2.6 eV is HSE06's by our DFT code.", "Only the nearest neighbours are listed, so longer bonds may be left out.", "The remaining notes are on the crystal's structure and ground state.", "The gap in r²SCAN+rVV10 is typically 20 to 30% too narrow, by our tests."], "caution": "Some of these results are doubtful; see the notes after them.", "values": {"host_band_gap_eV": 2.58, "stable_charges": [2, 1, 0, -1, -2], "transition_levels": [{"charges": "+2/+1", "above_valence_band_eV": 0.19, "below_conduction_band_eV": 2.39}, {"charges": "+1/0", "above_valence_band_eV": 0.82, "below_conduction_band_eV": 1.77}, {"charges": "0/-1", "above_valence_band_eV": 1.86, "below_conduction_band_eV": 0.73}, {"charges": "-1/-2", "above_valence_band_eV": 2.16, "below_conduction_band_eV": 0.42}]}, "structure": {"cell": {"a": 9.181, "c": 5.81}, "sites": [["Mg", "2a", 0, 0, 0], ["Cd", "8g", 0.1005, 0.2981, 0.5008], ["S", "2c", 0, 0.5, 0.25], ["S", "8g", 0.0966, 0.8053, 0.7585]], "relaxed_in": "r²SCAN+rVV10", "starting_structure": "a calculated one, made by putting other elements into a structure from the Materials Project or the Crystallography Open Database and relaxing it with the learned potential PET-OMat"}, "ground_state": {"method": "r²SCAN+rVV10", "program": "our DFT code", "energy_above_hull_meV_per_atom": 14, "magnetic_order": "none"}, "notes_on_the_results": {"notes": ["As the Fermi level rises through the gap, the defect's charge goes from +2 to +1, then 0, then −1, then −2. (+2/+1) lies 0.19 eV above the valence-band top and 2.39 eV below the conduction-band bottom. (+1/0) lies 0.82 eV above the valence-band top and 1.77 eV below the conduction-band bottom. (0/−1) lies 1.86 eV above the valence-band top and 0.73 eV below the conduction-band bottom. (−1/−2) lies 2.16 eV above the valence-band top and 0.42 eV below the conduction-band bottom.", "Counting from the valence-band top, the study from r²SCAN+rVV10's energies, in the same gap, has (+2/+1) at 0.29 eV; (+1/0) at 0.80 eV; (0/−1) at 1.75 eV; (−1/−2) at 2.11 eV.", "At a charge of +2, it has 4 S at 2.02 to 2.59 Å, where Cd had 4 S at 2.53 Å. At a charge of +1, with one unpaired electron and 84% of the atoms' spin on three S, it has 2 S at 2.12 Å, where Cd had 4 S at 2.53 Å (of which 2 S are now 2.91 Å away), and lies 0.4 Å off the site. At a charge of 0, it has 3 S at 2.21 to 2.68 Å, where Cd had 4 S at 2.53 Å (of which 1 S is now 3.31 Å away), and lies 0.9 Å off the site. At a charge of −1, with one unpaired electron and 59% of the atoms' spin on one S, it has 1 S at 2.09 Å, where Cd had 4 S at 2.53 Å (of which 3 S are now 2.87 to 3.45 Å away), and lies 1.3 Å off the site. At a charge of −2, it has 1 S at 2.15 Å, 1 Mg at 2.51 Å and 1 Cd at 2.59 Å, where Cd had 4 S at 2.53 Å (of which 3 S are now 3.12 to 3.68 Å away), and lies 1.9 Å off the site, and one S atom has moved 1.1 Å away from the defect's site.", "That near the valence-band top, and at so high a charge, (+2/+1) may not lie in the gap at all, given the error of the correction for the cell's size.", "HSE06 often makes so wide a gap too narrow, by a few tenths of an eV or, in the widest, by over 2 eV, so levels may lie further from one edge or both than is given, and one just inside the true gap may be missed."], "on_the_method": {"known_error": "This sort of defect wasn't checked systematically, but donors' levels deeper than 0.1 eV were 0.3 eV from measured ones on average, and anion vacancies' 0.5 eV."}}, "run_times": {"this_property": ["Our DFT code, r²SCAN single point, 2 runs (10 atoms): 8 s (45 k-points) and 16 s (160 k-points) on 4 vCPUs (AMD EPYC).", "Our DFT code, r²SCAN single point with band energies, 2 runs (10 atoms, 45 k-points): 8 s (bands at 3 k-points) and 15 s (bands at 42 k-points) on 4 vCPUs (AMD EPYC).", "Our DFT code, HSE06 single point (10 atoms, 45 k-points): 36 s on 16 vCPUs (AMD EPYC).", "Our DFT code, r²SCAN single point with band energies (10 atoms, 5×5×5 k-mesh, bands at 4 k-points): 12 s on 4 vCPUs (AMD EPYC).", "Our DFT code, r²SCAN DFPT Γ-point phonons, permittivity and Born charges with their ground state (10 atoms, 81 k-points, further k-points of its own for the field's response): 50 s on 16 vCPUs (AMD EPYC).", "pydefect, finite-size charge corrections, 28 runs: 2 to 3 s each on 4 vCPUs, summing to 61 s.", "Its runs, timed or not, include those on the perfect crystal, and the semilocal search for the defect's structures."]}}